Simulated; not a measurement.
{"formula": "LiLuF4", "space_group": "I4_1/a", "property": "band gap", "method": {"name": "HSE06, without phonons or spin–orbit coupling, but for the values that name the coupling", "program": "dft"}, "notes": ["HSE06's band edges were sought on its k-mesh, at points where the ground state's bands lie at or near their edges, and where its own levels pointed to a narrower gap. So a place that symmetry doesn't fix is usually taken from those bands, and is only rough.", "The change that spin–orbit coupling makes to the gap is from HSE06 made self-consistent with it.", "Coordinates of k are in the reciprocal axes of the conventional cell.", "The remaining notes are on the crystal's structure and ground state.", "r²SCAN puts Lu's filled 4f levels above fluorine's 2p band, so a fluoride's gap can be too narrow in r²SCAN. In our tests two Lu fluorides' gaps lay 1.2 to 1.3 eV under those with Y in place of Lu, against 0.2 to 0.3 in HSE06."], "structure": {"origin_choice": 2, "cell": {"a": 5.11, "c": 10.511}, "sites": [["Li", "4a", 0, 0.25, 0.125], ["Lu", "4b", 0, 0.25, 0.625], ["F", "16f", 0.1665, 0.033, 0.7942]], "relaxed_in": "r²SCAN", "starting_structure": "a calculated one from the Materials Project"}, "values": {"band_gap_eV": 10.07, "gap_type": "indirect", "valence_top_at": "near k = (0.25, 0.25, 1)", "conduction_bottom_at": "Γ", "least_direct_gap_eV": 10.13, "least_direct_gap_at": "Γ", "band_gap_with_spin_orbit_eV": 10.02, "gap_type_with_spin_orbit": "indirect, but nearly direct", "least_direct_gap_with_spin_orbit_eV": 10.05}, "measured": ["Measured: band gap 11.0 eV (scheelite).", "Measured: band gap 10.4 eV (scheelite, single crystal)."], "ground_state": {"method": "r²SCAN", "program": "dft", "energy_above_hull_meV_per_atom": 0, "band_gap_eV": 8.04, "magnetic_order": "none"}, "notes_on_the_results": {"notes": ["The remaining notes are on the crystal's structure and ground state.", "The crystal's relaxation began in space group C2/c with 12 atoms in the primitive cell, and ended within 0.03 Å of the higher symmetry of space group I4_1/a."], "on_the_method": {"known_error": "In our tests on 19 halides to which it gave over 6 eV, HSE06 was 2 eV narrower than the measured gap on average."}}, "run_times": {"this_property": ["HSE06 single point with band energies (12 atoms, 4×4×4 k-mesh, bands at 1 k-point): 16 s on 16 vCPUs (AMD EPYC).", "r²SCAN+SOC single point with band energies (12 atoms, 4×4×4 k-mesh, with a search for the band edges over many further k-points): 5 s on 16 vCPUs (AMD EPYC).", "HSE06+SOC single point with band energies (12 atoms, 4×4×4 k-mesh, bands at 1 k-point): 99 s on 16 vCPUs (AMD EPYC).", "Together these used 32 vCPU-minutes."]}}